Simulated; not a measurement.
{"formula": "In3HfF7", "space_group": "Cm", "property": "band gap", "method": {"name": "HSE06, without phonons or spin–orbit coupling, but for the values that name the coupling", "program": "dft", "known_error": "In our tests on 31 oxides and halides of Zn, Cd, Ga, In, Ge, Sn or Sb, HSE06's gap was nearly always narrower than the measured one, by 0.55 eV on average."}, "notes": ["HSE06's band edges were sought on its k-mesh, at points where the ground state's bands lie at or near their edges, and where its own levels pointed to a narrower gap. So a place that symmetry doesn't fix is usually taken from those bands, and is only rough.", "The change that spin–orbit coupling makes to the gap is from HSE06 made self-consistent with it.", "Coordinates of k are in the reciprocal axes of the conventional cell."], "caution": "The crystal's structure or ground state is in some doubt; see the notes after the results.", "values": {"band_gap_eV": 3.13, "gap_type": "indirect", "valence_top_at": "zone-boundary point k = (0.5, 0.5, 0)", "conduction_bottom_at": "near k = (0.94, 0, −0.35)", "least_direct_gap_eV": 3.61, "least_direct_gap_at": "near k = (0.81, 0, −0.22)", "band_gap_with_spin_orbit_eV": 3.12, "least_direct_gap_with_spin_orbit_eV": 3.59}, "structure": {"cell": {"a": 8.403, "b": 8.125, "c": 7.126, "beta": 115.85}, "sites": [["In", "2a", 0, 0, 0], ["In", "4b", 0.0186, 0.2328, 0.5339], ["Hf", "2a", 0.5447, 0, 0.1023], ["F", "2a", 0.018, 0, 0.3307], ["F", "2a", 0.4137, 0, 0.2831], ["F", "2a", 0.6963, 0, 0.9519], ["F", "4b", 0.197, 0.3234, 0.3047], ["F", "4b", 0.3905, 0.1781, 0.9299]], "relaxed_in": "r²SCAN", "starting_structure": "a calculated one from the Alexandria database"}, "ground_state": {"method": "r²SCAN", "program": "dft", "energy_above_hull_meV_per_atom": 56, "band_gap_eV": 2.66, "band_gap_with_spin_orbit_eV": 2.64, "magnetic_order": "none"}, "notes_on_the_results": {"notes": ["The remaining notes are on the crystal's structure and ground state.", "The crystal's relaxation moved far from the starting structure."]}, "run_times": {"this_property": ["HSE06 single point with band energies, 2 runs (11 atoms): 17 s (18 k-points, bands at 3 k-points) and 35 s (45 k-points, bands at 9 k-points) on 16 vCPUs (AMD EPYC).", "HSE06+SOC single point with band energies (11 atoms, 18 k-points, bands at 3 k-points): 2.5 min on 16 vCPUs (AMD EPYC).", "Together these used 55 vCPU-minutes."]}}